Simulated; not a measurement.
{"formula": "SrZr4(PO4)6", "space_group": "R-3", "property": "point defect", "of": {"defect": "Al on Zr's site", "site": ["Zr", "6c", 0, 0, 0.1496]}, "method": {"name": "r²SCAN supercell at one k-point, searched from several starting structures in PBEsol, corrected for its size, and set against HSE06's band edges", "program": "VASP 6.6.1, with our DFT code for the band edges and the permittivity, and pydefect 0.10.1 for the correction", "known_error": "Twenty-four acceptors' levels were 0.26 eV from measured ones on average, and mostly too deep, and localised holes were up to 0.8 eV too deep; formation energies were 0.5 eV off for Schottky and Frenkel pairs, nearly all in halides, and a like calculation of neutral oxygen vacancies was 0.8 eV off."}, "notes": ["The remaining notes are on the crystal's structure and ground state.", "The gap in r²SCAN is typically 20 to 30% too narrow, by our tests."], "caution": "Some of these results are doubtful; see the notes after them.", "structure": {"cell": {"a": 8.738, "c": 23.458}, "sites": [["Sr", "3a", 0, 0, 0], ["Zr", "6c", 0, 0, 0.1496], ["Zr", "6c", 0, 0, 0.3559], ["P", "18f", 0.0083, 0.2907, 0.7476], ["O", "18f", 0.0025, 0.1822, 0.0881], ["O", "18f", 0.0035, 0.8086, 0.1972], ["O", "18f", 0.0568, 0.2201, 0.4029], ["O", "18f", 0.0652, 0.2187, 0.6975]], "relaxed_in": "r²SCAN", "starting_structure": "a calculated one from the Materials Project"}, "values": {"host_band_gap_eV": 6.41, "stable_charges": [0, -1], "further_charges_may_be_stable": true, "transition_levels": [{"charges": "0/-1", "above_valence_band_eV": 1.74, "below_conduction_band_eV": 4.67, "kind": "hole localised at the defect"}], "formation_energy_with_fermi_level_at_valence_band_top_eV": {"0": 1.68, "-1": 3.42}, "formation_energy_with_fermi_level_in_mid_gap_eV": 0.21, "growth_for_these_energies": {"favours_the_defect": "most", "chemical_potentials_from_elements_at_0_K_eV": {"Al": -7.17, "Zr": -9.72}, "in_equilibrium_with": ["O₂ gas at 1000 K and 1 bar", "solid AlPO₄ from the Materials Project", "solid SrAl₂(P₂O₇)₂ (structure by analogy)"]}, "unpaired_electrons": {"0": 1, "-1": 0}, "capture_of_a_carrier": {"charge_before": 0, "captures": "electron", "zero_phonon_line_eV": 4.67, "relaxation_energy_eV": 1.58, "mean_phonon_energy_meV": 84, "huang_rhys_factor": null, "classical_barrier_to_nonradiative_capture_eV": 1.51, "emission_peak_if_radiative_eV": 3.09, "emission_width_at_300_K_eV": 0.89}}, "ground_state": {"method": "r²SCAN", "program": "our DFT code", "energy_above_hull_meV_per_atom": 0, "magnetic_order": "none"}, "notes_on_the_results": {"notes": ["Charges from +3 to −1 were calculated, in a supercell of 105 atoms whose images lie 9.3 Å apart. There, at one mean-value k-point, away from Γ, VASP relaxed 17 defect structures with PBEsol, and then, with r²SCAN, the best at each charge that the defect held. A relaxation stops, often at its first step in the second functional, once it is predicted to gain under 4 meV more in the first or 8 meV in the second, and that gain is counted. One that runs out of steps may have up to 50 meV left. The size correction (after Kumagai and Oba) uses a static permittivity of 8.9 to 11.9 by axis. Of two sites it is on the one that is lowest at a charge of −1, by 0.34 eV in PBEsol. Its other charges were started only there, and on another site its levels may differ.", "Aligned by the mean electrostatic potential, HSE06's valence-band top lies 0.81 eV below r²SCAN's, and its conduction-band bottom 0.39 eV above r²SCAN's, whose gap is 5.21 eV with the supercell's settings. Unless it is said below, a deep level stays put while those edges move, so its depth changes by that edge's shift.", "At the level (0/−1) the hole is localised on a single O (one with 1 Al, 1 P and 1 Sr neighbours). Its energy is taken from the orbital that it empties, in the distorted cell with that orbital filled, since r²SCAN would spread it out, and moves with the valence-band top from r²SCAN to HSE06. It isn't known whether the defect can turn positive, since no starting structure put a second hole into the first one's distortion.", "At a charge of −1, it has 6 O at 1.88 to 2.02 Å, where Zr had 6 O at 2.02 to 2.14 Å. At a charge of 0 the defect has the localised hole. 75% of its orbital is on one O, with 17% in all on two more O nearby. The first O's bond to P, of 1.53 Å, lengthens by 0.08 Å, its bond to Al, of 2.02 Å, lengthens by 0.24 Å, and its bond to Sr, of 2.62 Å, lengthens by 0.39 Å. The O moves 0.23 Å relative to those neighbours.", "At a charge of 0 the defect can capture an electron from the conduction-band bottom, which frees 4.67 eV. The atoms then move, by 5.3 amu^½ Å in mass-weighted distance, and give 1.58 eV to phonons, so the emission peaks at 3.09 eV. Of that relaxation, 0.38 eV is the correction for the cell's size, mostly for the ions' polarisation beyond it. The motion and its forces are only those within the cell. By the forces that set off that motion, the phonons' mean energy is 84 meV, and so the Huang–Rhys factor is 19. That makes the band 0.86 eV wide at half its height in the cold, and 0.89 eV at 300 K. The two states' parabolas cross 1.5 eV up, which is the classical barrier to capture without light. Any error in HSE06's gap passes into these energies. Stiff modes rule the phonons' mean energy, and far softer ones the atoms' motion, so that Huang–Rhys factor can't be trusted. The electron is taken from its band's edge, though by this method it first traps itself in this crystal, by 0.99 eV, which would lower the zero-phonon line by as much. In our tests in GaN, this method's emission peaks were 0.15 to 0.9 eV too low.", "These further numbers aren't settled. A state at a charge of +1 isn't counted, since this method can't put a further, loosely held hole on the same footing as the trapped first one. If it is counted, then by r²SCAN's own states, at +3, +2, +1, 0 and −1, without the trapped one, (+1/0) lies 0.01 eV above the valence-band top. A carrier in a wide orbital is counted from its band edge there, and moves with it from r²SCAN to HSE06. The energy of so spread a hole depends on the cell. At its one k-point, the perfect crystal's highest filled level lies 0.01 eV below the valence-band top.", "By this method a hole also traps itself in the perfect crystal, by 1.06 eV, so no more than the rest of its depth binds it to the defect.", "O₂ is taken as no richer than at 1000 K and 1 bar, and all else is at 0 K. With the Fermi level less than 2.99 eV below the conduction-band bottom its energy is below zero, so it would form until it had pushed the Fermi level back.", "Only the nearest neighbours are listed, so longer bonds may be left out. HSE06 often makes so wide a gap too narrow, by a few tenths of an eV or, in the widest, by over 2 eV, so levels may lie further from one edge or both than is given, and one just inside the true gap may be missed. The edges' error also passes into the formation energies of charged states, and of those with a shallow or localised carrier."]}, "run_times": {"this_property": ["Our DFT code, r²SCAN single point (35 atoms, 25 k-points): 13 s on 4 vCPUs (AMD EPYC).", "Our DFT code, HSE06 single point with band energies (35 atoms, 16 k-points, bands at 1 k-point): 96 s on 16 vCPUs (AMD EPYC).", "Our DFT code, r²SCAN single point with band energies (35 atoms, 50 k-points, bands at 4 k-points): 13 s on 16 vCPUs (AMD EPYC).", "Our DFT code, r²SCAN DFPT Γ-point phonons, permittivity and Born charges with their ground state (35 atoms, 25 k-points, further k-points of its own for the field's response): 83 s on 16 vCPUs (AMD EPYC).", "pydefect, finite-size charge corrections, 28 runs: 2 to 4 s each on 4 vCPUs (AMD EPYC), summing to 90 s.", "Its runs, timed or not, include those on the perfect crystal, and any on an element, but not those behind its hull of competing phases."]}}